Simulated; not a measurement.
{"material": "amorphous SiO₂/largely crystalline HfO₂ with an oxide layer of 75% Sr and 25% Lu", "family": "dipole layers between amorphous silica and largely crystalline hafnia", "design": {"dopant": "Sr", "codopant": "Lu", "share": 25}, "added_cations_1e14_per_cm2": {"Lu": 1.81, "Sr": 5.44}, "method": "Learned potentials made this structure. NEP89 quenched the two films, and PET-MAD relaxed them, and then, with every mass set to 25 u, melted the middle of the stack at 5000 K, held it at 3200 K for 4.5 ps, cooled it to 1400 K in 9 ps and then to 100 K, and relaxed it. r²SCAN at 500 eV (PAW, Γ point, dipole correction) then relaxed it for up to 12 steps, towards 0.12 eV/Å. Atoms tagged 0 stayed where the potentials put them, and those tagged 2 moved as one body. The undoped stacks' and crystalline oxides' values were calculated beforehand in the DFT code, with the same PAW files. A threshold shift is the vacuum step of a blank, which is the same stack with a layer of HfO₂, less this stack's.", "check_against_measurements": "This method missed its check: for six elements, differences between mean shifts were 0.32 V off, where 0.25 was allowed and predicting no change gives 0.44. That supports a large change's direction, and not its size. The other quantities are unchecked. No measured shift was compared for Lu. Measured with Sr alone, in other stacks: the most negative of five caps of unknown dose (Kirsch et al., Applied Physics Letters, 2008), whose shifts were 0.25 to 0.6 V in size (Sivasubramani et al., VLSI Symposium 2007).", "limits": "There is no silicon channel, gate metal or fixed charge, and the layer was put at the interface by hand. The potentials have no explicit long-range electrostatics. PET-MAD's energies favour large dipoles more than r²SCAN's do, so it probably exaggerates differences between layers. The slab's free faces can set its gap. The melt's height is fixed by an assumed volume for each oxide, which the added thickness mostly repeats.", "note": "This is one small glass. Its step scatters from glass to glass by 0.6 to 1.2 V, depending on the layer, so only the mean of many is a prediction. A state's shares are as the DFT code divides it among the atoms, and another division would give other shares.", "zero_of_the_shifts": "The blank only adds HfO₂ to HfO₂, which should shift nothing, yet its vacuum step lies 0.26 ± 0.05 V from that of the stack with no layer, for an unknown cause. So the zero of these shifts is unsure by about that much, and those from the blank were mostly more negative than the measured ones.", "threshold_shift_of_all_cells_V": {"mean": -1.041, "standard_error": 0.085, "cells": 128, "mean_from_the_stack_with_no_layer": -0.776}, "r2SCAN": {"vacuum_step_hafnia_less_silica_eV": 0.914, "slab_gap_eV": 2.89, "highest_filled_state_shares": {"O": 0.87, "Si": 0.0, "Hf": 0.03, "Sr": 0.0, "Lu": 0.1}, "lowest_empty_state_shares": {"O": 0.65, "Si": 0.3, "Hf": 0.0, "Sr": 0.05, "Lu": 0.0}, "threshold_shift_V": -2.604, "largest_force_left_eV_per_angstrom": 0.096, "dopants": {"Lu": {"effective_coordination_number": 5.92, "oxygen_bond_angstrom": 2.204, "share_of_its_oxygens_on_Si": 0.2, "share_of_its_oxygens_on_Hf": 0.8}, "Sr": {"effective_coordination_number": 4.74, "oxygen_bond_angstrom": 2.479, "share_of_its_oxygens_on_Si": 0.74, "share_of_its_oxygens_on_Hf": 0.35}}, "Si_O_Si_bridges": 43, "oxygens_on_one_Si": 10, "O_O_bonds": 0}, "structure_from_the_learned_potentials": {"cell_angstrom": [10.5, 10.5, 29.0], "elements": "O O O O O O O O O Si O O Si Si O Si Si Si O O O O O O O Si O O O O O Si O O O O O O O O O O Si Si Si O Si O O O Si O O O Si Si O O Si Si Si O Si O Si Si O O Si O Si Si O Hf O O O O O O O Hf Hf O O O Hf Hf O Hf O O O Hf Hf O Hf O O O Hf O O O O O O Hf O O O O Hf O O Hf O Hf Hf O O O O Hf O Hf O O O O O Hf O Hf Hf O Hf Hf O Hf O Hf O O Sr Sr Sr O Lu Sr Sr O O O Lu O O Sr O O O", "tags": "10010001001010111010110111011000110111100011001000000010111011111011000022212112122111212112221111111212121121222111112212211211122222122122212211111111111111111", "positions_angstrom": [[2.62, 2.591, 10.254], [7.977, 2.748, 6.853], [0.426, 9.484, 7.435], [5.312, 8.046, 12.78], [2.584, 2.646, 5.725], [4.185, 0.449, 6.187], [9.515, 9.741, 5.249], [1.29, 5.746, 9.65], [2.039, 4.202, 7.752], [7.746, 1.691, 8.049], [10.164, 0.407, 12.522], [6.371, 1.012, 7.592], [2.572, 1.164, 9.484], [0.568, 9.525, 5.809], [6.69, 2.605, 12.552], [5.34, 5.181, 9.712], [2.064, 5.833, 12.61], [9.56, 9.828, 8.223], [6.438, 9.735, 10.164], [1.297, 8.131, 5.311], [9.001, 6.069, 10.008], [4.044, 0.513, 9.702], [8.597, 4.931, 5.611], [0.573, 6.29, 11.921], [7.622, 1.564, 9.724], [2.696, 2.79, 11.882], [0.085, 3.268, 6.223], [8.89, 8.653, 13.661], [5.661, 6.511, 10.573], [8.351, 9.051, 7.468], [9.152, 0.88, 8.053], [5.559, 10.349, 6.845], [5.433, 4.791, 13.353], [10.131, 3.908, 11.099], [2.138, 6.81, 7.487], [1.464, 0.27, 10.348], [9.175, 9.678, 9.825], [4.137, 2.534, 12.573], [2.228, 4.259, 12.277], [9.245, 4.48, 8.195], [2.243, 1.184, 7.878], [7.773, 6.522, 7.563], [10.416, 5.367, 10.634], [4.654, 7.426, 11.524], [9.147, 3.828, 6.687], [1.614, 5.299, 5.429], [5.436, 3.514, 12.299], [8.038, 7.598, 5.226], [1.598, 0.23, 5.476], [6.657, 4.666, 8.822], [1.607, 3.85, 6.233], [4.051, 5.562, 8.745], [10.165, 6.702, 6.591], [6.602, 9.758, 5.705], [7.804, 0.049, 10.388], [1.216, 6.734, 6.152], [1.792, 1.654, 12.588], [7.699, 4.355, 14.672], [4.948, 9.676, 9.612], [2.69, 1.112, 6.308], [6.083, 4.434, 14.881], [3.198, 6.636, 11.716], [8.845, 10.163, 13.196], [4.09, 8.539, 10.388], [1.207, 0.233, 12.068], [8.066, 5.465, 8.743], [5.073, 4.014, 10.776], [7.83, 0.063, 11.978], [8.619, 6.443, 6.19], [5.19, 9.317, 8.076], [2.451, 5.576, 8.5], [8.099, 9.102, 5.856], [5.625, 4.034, 21.957], [4.156, 7.534, 23.344], [2.86, 2.287, 23.719], [4.314, 5.829, 19.787], [5.302, 9.284, 23.77], [6.963, 5.797, 20.114], [4.845, 0.725, 17.924], [8.155, 4.035, 21.767], [7.47, 10.474, 18.011], [6.742, 5.784, 22.248], [1.491, 2.287, 22.244], [1.8, 2.373, 20.09], [9.586, 9.023, 19.532], [2.109, 6.096, 14.161], [1.492, 9.286, 22.242], [0.569, 5.735, 18.301], [0.053, 2.284, 23.771], [3.349, 0.592, 19.583], [7.076, 7.523, 18.012], [2.861, 9.288, 23.717], [2.859, 5.79, 23.718], [4.155, 0.534, 23.347], [8.432, 4.081, 19.716], [4.672, 4.078, 17.982], [3.241, 4.054, 19.634], [5.708, 5.675, 15.901], [1.942, 4.116, 17.991], [7.368, 2.162, 16.678], [5.762, 9.296, 17.877], [2.905, 7.536, 21.76], [1.838, 9.277, 20.099], [5.3, 5.783, 23.77], [10.362, 9.337, 16.472], [8.11, 5.787, 23.723], [7.035, 2.272, 19.863], [5.931, 2.422, 18.104], [0.375, 4.036, 21.958], [7.036, 9.295, 20.188], [0.376, 7.536, 21.957], [0.054, 9.286, 23.77], [9.406, 7.535, 23.35], [10.255, 5.8, 16.464], [9.923, 4.004, 18.357], [5.744, 5.877, 18.262], [4.48, 7.45, 17.867], [0.68, 9.434, 18.284], [4.154, 4.033, 23.348], [8.156, 0.535, 21.765], [9.947, 0.604, 18.348], [8.112, 2.287, 23.724], [8.157, 7.534, 21.765], [0.529, 2.296, 18.464], [1.785, 5.765, 20.088], [6.743, 2.286, 22.25], [9.523, 2.29, 19.981], [5.892, 9.441, 15.935], [4.32, 9.303, 19.546], [2.905, 0.536, 21.761], [5.627, 0.536, 21.957], [9.408, 0.534, 23.348], [0.377, 0.535, 21.953], [1.491, 5.787, 22.244], [3.16, 7.579, 19.554], [5.302, 2.284, 23.774], [6.743, 9.285, 22.247], [8.428, 0.439, 19.697], [5.629, 7.534, 21.956], [9.405, 4.035, 23.351], [8.111, 9.288, 23.722], [8.179, 7.594, 19.693], [2.903, 4.036, 21.763], [0.053, 5.786, 23.772], [8.967, 2.824, 12.844], [0.307, 7.652, 14.857], [5.858, 1.022, 14.554], [8.357, 0.688, 14.346], [8.84, 3.975, 16.458], [6.654, 7.636, 14.631], [1.582, 8.209, 10.444], [5.183, 3.172, 15.362], [9.503, 6.046, 19.569], [1.949, 0.6, 18.123], [8.917, 0.582, 16.422], [1.624, 7.544, 18.084], [7.307, 4.359, 18.039], [3.242, 4.65, 15.894], [4.342, 2.351, 19.81], [10.222, 2.335, 16.415], [1.72, 9.319, 12.521]]}, "structure_after_r2SCAN": {"cell_angstrom": [10.5, 10.5, 29.0], "elements": "O O O O O O O O O Si O O Si Si O Si Si Si O O O O O O O Si O O O O O Si O O O O O O O O O O Si Si Si O Si O O O Si O O O Si Si O O Si Si Si O Si O Si Si O O Si O Si Si O Hf O O O O O O O Hf Hf O O O Hf Hf O Hf O O O Hf Hf O Hf O O O Hf O O O O O O Hf O O O O Hf O O Hf O Hf Hf O O O O Hf O Hf O O O O O Hf O Hf Hf O Hf Hf O Hf O Hf O O Sr Sr Sr O Lu Sr Sr O O O Lu O O Sr O O O", "tags": "10010001001010111010110111011000110111100011001000000010111011111011000022212112122111212112221111111212121121222111112212211211122222122122212211111111111111111", "positions_angstrom": [[2.735, 2.661, 10.263], [7.977, 2.748, 6.853], [0.426, 9.484, 7.435], [5.321, 8.078, 12.739], [2.584, 2.646, 5.725], [4.185, 0.449, 6.187], [9.515, 9.741, 5.249], [1.276, 5.793, 9.601], [2.039, 4.202, 7.752], [7.746, 1.691, 8.049], [10.206, 0.712, 12.286], [6.371, 1.012, 7.592], [2.65, 1.244, 9.473], [0.568, 9.525, 5.809], [6.852, 2.876, 12.537], [5.354, 5.239, 9.697], [2.088, 5.902, 12.541], [9.56, 9.828, 8.223], [6.48, 9.774, 10.14], [1.297, 8.131, 5.311], [8.999, 6.089, 9.989], [4.132, 0.608, 9.64], [8.597, 4.931, 5.611], [0.588, 6.313, 11.856], [7.629, 1.601, 9.709], [2.831, 2.865, 11.903], [0.085, 3.268, 6.223], [9.143, 9.005, 13.65], [5.679, 6.608, 10.483], [8.351, 9.051, 7.468], [9.152, 0.88, 8.053], [5.559, 10.349, 6.845], [5.5, 5.016, 13.301], [10.198, 3.913, 10.974], [2.138, 6.81, 7.487], [1.548, 0.344, 10.306], [9.193, 9.698, 9.827], [4.266, 2.699, 12.644], [2.258, 4.308, 12.289], [9.245, 4.48, 8.195], [2.243, 1.184, 7.878], [7.773, 6.522, 7.563], [10.436, 5.394, 10.584], [4.666, 7.48, 11.477], [9.147, 3.828, 6.687], [1.614, 5.299, 5.429], [5.54, 3.702, 12.316], [8.038, 7.598, 5.226], [1.598, 0.23, 5.476], [6.657, 4.666, 8.822], [1.607, 3.85, 6.233], [4.051, 5.562, 8.745], [10.165, 6.702, 6.591], [6.602, 9.758, 5.705], [7.832, 0.101, 10.406], [1.216, 6.734, 6.152], [2.006, 1.658, 12.574], [7.937, 4.935, 14.451], [4.986, 9.735, 9.608], [2.69, 1.112, 6.308], [6.344, 4.952, 14.778], [3.206, 6.668, 11.582], [8.983, 10.48, 13.13], [4.088, 8.636, 10.384], [1.251, 0.361, 11.992], [8.066, 5.465, 8.743], [5.088, 4.116, 10.794], [7.826, 0.124, 11.99], [8.619, 6.443, 6.19], [5.19, 9.317, 8.076], [2.451, 5.576, 8.5], [8.099, 9.102, 5.856], [6.025, 4.786, 21.722], [4.555, 8.287, 23.109], [3.26, 3.04, 23.484], [4.692, 6.571, 19.656], [5.702, 10.036, 23.534], [7.344, 6.525, 19.889], [5.28, 1.446, 17.632], [8.554, 4.788, 21.532], [7.909, 11.076, 17.714], [7.142, 6.536, 22.012], [1.891, 3.04, 22.009], [2.198, 3.114, 19.863], [9.985, 9.719, 19.25], [2.18, 6.322, 14.044], [1.892, 10.038, 22.007], [0.911, 6.466, 18.11], [0.453, 3.036, 23.536], [3.742, 1.334, 19.35], [7.442, 8.211, 17.795], [3.26, 10.041, 23.482], [3.258, 6.543, 23.483], [4.555, 1.287, 23.112], [8.78, 4.785, 19.479], [4.986, 4.864, 17.81], [3.61, 4.797, 19.432], [5.944, 6.262, 15.655], [2.274, 4.841, 17.796], [7.847, 2.858, 16.517], [6.145, 9.974, 17.719], [3.305, 8.288, 21.524], [2.239, 10.036, 19.849], [5.7, 6.536, 23.534], [10.849, 10.116, 16.207], [8.509, 6.54, 23.488], [7.426, 2.99, 19.57], [6.268, 3.205, 17.795], [0.775, 4.789, 21.722], [7.418, 10.041, 19.936], [0.776, 8.289, 21.721], [0.453, 10.038, 23.534], [9.806, 8.288, 23.114], [10.538, 6.533, 16.297], [10.268, 4.718, 18.126], [6.098, 6.599, 18.134], [4.833, 8.149, 17.7], [1.088, 10.178, 18.054], [4.554, 4.786, 23.112], [8.555, 1.288, 21.53], [10.348, 1.339, 18.148], [8.511, 3.04, 23.489], [8.556, 8.287, 21.53], [0.913, 3.036, 18.272], [2.163, 6.516, 19.85], [7.142, 3.039, 22.014], [9.917, 3.026, 19.774], [6.091, 9.943, 15.771], [4.706, 10.049, 19.32], [3.305, 1.289, 21.526], [6.027, 1.289, 21.722], [9.808, 1.287, 23.113], [0.776, 1.288, 21.718], [1.89, 6.54, 22.008], [3.522, 8.304, 19.339], [5.702, 3.037, 23.539], [7.143, 10.038, 22.012], [8.769, 1.196, 19.435], [6.029, 8.287, 21.721], [9.805, 4.788, 23.116], [8.511, 10.041, 23.487], [8.577, 8.332, 19.464], [3.302, 4.789, 21.528], [0.452, 6.539, 23.537], [9.124, 3.201, 12.931], [0.724, 8.274, 14.748], [6.081, 1.501, 14.686], [8.561, 1.084, 14.222], [9.216, 4.696, 16.236], [6.895, 8.159, 14.508], [1.565, 8.271, 10.418], [5.583, 3.703, 15.509], [9.865, 6.757, 19.362], [2.352, 1.364, 17.881], [9.369, 1.284, 16.221], [1.976, 8.261, 17.847], [7.635, 5.096, 17.789], [3.54, 5.206, 15.753], [4.741, 3.085, 19.537], [10.62, 3.075, 16.116], [1.615, 9.408, 12.478]]}, "run_times": ["melt and quench of 2 cells with the learned potential PET-MAD, 64 runs (161 atoms): 2,335 to 5,266 s each on 4 vCPUs (AMD EPYC, Intel Xeon).", "r²SCAN relaxation, 128 runs (161 atoms): 110 to 1,275 s each on 16 vCPUs (AMD EPYC, Intel Xeon).", "HSE06 single point, 4 runs (161 atoms): 382 to 676 s each on 16 vCPUs (AMD EPYC)."]}